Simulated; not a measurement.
{"formula": "Cu2GeS3", "space_group": "Cc", "property": "sound speeds, the Debye temperature, and rough estimates of the thermal conductivity", "method": {"name": "Christoffel's equation for sound, starting from the crystal as relaxed in AM05", "program": "VASP 6.6.1", "run_in": "AM05", "by_quantity": ["Debye temperature, longitudinal speed of sound, transverse speed of sound: AM05, from the elastic constants"], "in_general": "The elastic constants, from strained cells in the ground state's own method, give the speeds and the Debye temperature. Cahill's model gives the conductivity of a glass, and Slack's formula a rough one for the crystal, with no scattering calculated and the anharmonicity guessed from Poisson's ratio. In our test on 51 measured crystals, with r²SCAN's elastic constants, Slack's was typically off by a factor of 2.6, either way. The ground state's own program gives the stresses. Our own scripts fit the elastic constants to them, and apply the published formulas."}, "values": {"longitudinal_sound_speed_of_a_polycrystal_in_km/s": 5.37, "shear_sound_speed_of_a_polycrystal_in_km/s": 2.84, "Debye_mean_of_the_sound_speeds_in_km/s": 3.15, "highest_sound_speed_in_any_direction_in_km/s": 5.8, "lowest_sound_speed_in_any_direction_in_km/s": 2.25, "acoustic_impedance_of_a_polycrystal_in_MRayl": 24.4, "Debye_temperature_from_the_elastic_constants_in_K": 357, "least_lattice_thermal_conductivity_at_300_K_by_Cahill's_model_in_W/(m_K)": 0.81, "lattice_thermal_conductivity_at_300_K_by_Slack's_formula_in_W/(m_K)": 3.6}, "structure": {"cell": {"a": 6.393, "b": 11.142, "c": 6.427, "beta": 109.12}, "sites": [["Cu", "4a", 0, 0.0838, 0], ["Cu", "4a", 0.0071, 0.2529, 0.5001], ["Ge", "4a", 0.0213, 0.412, 0.0192], ["S", "4a", 0.379, 0.0834, 0.1315], ["S", "4a", 0.3821, 0.2493, 0.6288], ["S", "4a", 0.3887, 0.4147, 0.1263]], "relaxed_in": "AM05", "starting_structure": "a calculated one from the Materials Project"}, "notes_on_the_results": {"notes": ["Sound, from the elastic constants by VASP's AM05: in a polycrystal 5.37 km/s lengthwise and 2.84 in shear, from a bulk modulus of 82.1 GPa, a shear modulus of 36.7 GPa and a density of 4.54 g/cm³. Its acoustic impedance is 24.4 MRayl.", "The three waves' speeds in km/s are 5.67, 3.05 and 2.55 along a; 5.65, 3.30 and 2.25 along b; 5.46, 2.93 and 2.58 along c. Over all directions they range from 2.25 to 5.80.", "Debye temperature: 357 K, from a mean speed of 3.15 km/s, which is over the single crystal's directions and weights the slowest waves most.", "Cahill's model gives 0.81 W/(m K) at 300 K for the conductivity that its lattice would have as a glass, which is roughly the least that it could have.", "Slack's formula gives 3.6 W/(m K) at 300 K, for 12 atoms in the primitive cell and a Grüneisen parameter of 1.81, which is only guessed from Poisson's ratio, 0.31. No scattering of phonons was calculated."]}, "run_times": {"this_calculation": ["The learned potential PET-OMat, finite-difference Hessian to precondition DFT's relaxation, 8 runs (12 atoms): 9 to 11 s each on 4 vCPUs (AMD EPYC), summing to 80 s.", "VASP, AM05 relaxation in a fixed cell for the elastic constants, 8 runs (12 atoms, 9×9×9 k-mesh): from 11 min (3 steps) to 63 min (4 steps) on 16 vCPUs, summing to 3.7 h.", "Together these used 59 vCPU-hours."]}}